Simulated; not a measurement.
{"material": "amorphous SiO₂/largely crystalline HfO₂ with an oxide layer of 75% Ge and 25% Sr", "family": "dipole layers between amorphous silica and largely crystalline hafnia", "design": {"dopant": "Ge", "codopant": "Sr", "share": 25}, "added_cations_1e14_per_cm2": {"Ge": 5.44, "Sr": 1.81}, "method": "Learned potentials made this structure. NEP89 quenched the two films, and PET-MAD relaxed them, and then, with every mass set to 25 u, melted the middle of the stack at 5000 K, held it at 3200 K for 4.5 ps, cooled it to 1400 K in 9 ps and then to 100 K, and relaxed it. r²SCAN at 500 eV (PAW, Γ point, dipole correction) then relaxed it for up to 12 steps, towards 0.12 eV/Å. Atoms tagged 0 stayed where the potentials put them, and those tagged 2 moved as one body. The undoped stacks' and crystalline oxides' values were calculated beforehand in the DFT code, with the same PAW files. A threshold shift is the vacuum step of a blank, which is the same stack with a layer of HfO₂, less this stack's.", "check_against_measurements": "This method missed its check: for six elements, differences between mean shifts were 0.32 V off, where 0.25 was allowed and predicting no change gives 0.44. That supports a large change's direction, and not its size. The other quantities are unchecked. No measured shift was compared for Ge. Measured with Sr alone, in other stacks: the most negative of five caps of unknown dose (Kirsch et al., Applied Physics Letters, 2008), whose shifts were 0.25 to 0.6 V in size (Sivasubramani et al., VLSI Symposium 2007).", "limits": "There is no silicon channel, gate metal or fixed charge, and the layer was put at the interface by hand. The potentials have no explicit long-range electrostatics. PET-MAD's energies favour large dipoles more than r²SCAN's do, so it probably exaggerates differences between layers. The slab's free faces can set its gap. The melt's height is fixed by an assumed volume for each oxide, which the added thickness mostly repeats.", "note": "This is one small glass. Its step scatters from glass to glass by 0.6 to 1.2 V, depending on the layer, so only the mean of many is a prediction. A state's shares are as the DFT code divides it among the atoms, and another division would give other shares.", "zero_of_the_shifts": "The blank only adds HfO₂ to HfO₂, which should shift nothing, yet its vacuum step lies 0.26 ± 0.05 V from that of the stack with no layer, for an unknown cause. So the zero of these shifts is unsure by about that much, and those from the blank were mostly more negative than the measured ones.", "threshold_shift_of_all_cells_V": {"mean": -0.5, "standard_error": 0.07, "cells": 128, "mean_from_the_stack_with_no_layer": -0.235}, "r2SCAN": {"vacuum_step_hafnia_less_silica_eV": -2.735, "slab_gap_eV": 3.447, "highest_filled_state_shares": {"O": 0.95, "Si": 0.05, "Hf": 0.0, "Ge": 0.0, "Sr": 0.0}, "lowest_empty_state_shares": {"O": 0.39, "Si": 0.0, "Hf": 0.6, "Ge": 0.0, "Sr": 0.0}, "threshold_shift_V": 1.565, "largest_force_left_eV_per_angstrom": 0.072, "dopants": {"Ge": {"effective_coordination_number": 4.42, "oxygen_bond_angstrom": 1.796, "share_of_its_oxygens_on_Si": 0.04, "share_of_its_oxygens_on_Hf": 0.88}, "Sr": {"effective_coordination_number": 4.32, "oxygen_bond_angstrom": 2.516, "share_of_its_oxygens_on_Si": 0.38, "share_of_its_oxygens_on_Hf": 0.38}}, "Si_O_Si_bridges": 48, "oxygens_on_one_Si": 1, "O_O_bonds": 0}, "structure_from_the_learned_potentials": {"cell_angstrom": [10.5, 10.5, 29.0], "elements": "O O O O O Si Si O O O O O O O Si O O Si O O O Si Si Si Si O O Si O O O Si O Si O O O O O O O Si O O O Si O Si O O Si Si O O Si O Si O O Si Si O O O Si O Si O O Si O Si Hf Hf Hf Hf Hf O O O O Hf O O Hf O Hf Hf Hf O O O O Hf O Hf O O O O O O O O O O O O O O O Hf Hf O Hf O Hf O O O Hf O Hf O O O O Hf O Hf O Hf Hf Hf O O O O O O O O O Hf O O O Ge Ge Sr O Ge Ge O O O Ge O O O O O Ge O O Sr", "tags": "1110111100111110000111101000101100000110110110000100000100101100011000012121212121222121221112221112222122112112122122121111221111112122122122111111111111111111111111", "positions_angstrom": [[1.692, 4.967, 18.411], [2.47, 7.489, 10.239], [2.254, 4.579, 9.918], [6.349, 4.383, 5.672], [7.096, 8.849, 9.34], [3.388, 7.164, 11.546], [2.117, 4.466, 11.534], [4.931, 6.89, 11.23], [3.03, 7.819, 6.025], [0.044, 4.913, 8.403], [9.994, 0.31, 9.828], [8.368, 3.689, 12.069], [7.652, 1.407, 11.32], [5.737, 5.64, 14.949], [2.787, 10.005, 11.926], [4.617, 9.996, 6.193], [5.6, 1.878, 5.679], [1.66, 4.864, 8.459], [2.139, 3.711, 7.427], [4.676, 1.37, 17.811], [7.606, 7.136, 11.261], [6.956, 3.135, 11.327], [2.466, 8.812, 9.312], [7.954, 4.515, 5.937], [6.326, 6.212, 10.733], [3.749, 8.804, 8.374], [10.024, 2.492, 7.358], [2.183, 3.877, 5.806], [6.709, 2.94, 9.682], [4.959, 3.397, 7.752], [1.318, 10.07, 12.569], [9.787, 3.234, 11.454], [3.728, 3.622, 5.376], [8.817, 10.15, 6.073], [9.662, 0.844, 5.341], [1.021, 2.878, 5.211], [1.15, 9.013, 8.371], [6.332, 4.739, 11.288], [6.369, 6.375, 9.105], [2.187, 6.271, 7.864], [4.156, 4.368, 18.103], [4.203, 2.189, 11.672], [5.723, 0.973, 8.151], [9.594, 8.27, 9.713], [2.586, 10.065, 10.32], [6.803, 7.678, 8.224], [1.872, 5.429, 5.398], [10.202, 9.527, 8.855], [5.679, 7.827, 7.055], [3.781, 0.732, 12.3], [5.149, 3.364, 6.124], [10.038, 2.383, 5.73], [9.385, 9.998, 7.574], [8.171, 4.303, 7.552], [5.798, 0.552, 6.569], [4.261, 2.126, 10.043], [9.48, 3.697, 8.3], [8.848, 3.365, 5.191], [10.095, 1.688, 11.92], [4.233, 8.568, 6.86], [8.194, 8.447, 10.527], [9.484, 3.179, 9.831], [7.244, 10.468, 6.19], [8.555, 5.945, 5.42], [9.135, 7.288, 6.14], [3.045, 3.259, 12.068], [5.421, 2.37, 8.93], [8.223, 7.359, 7.498], [0.26, 7.228, 6.317], [1.817, 6.752, 6.353], [8.934, 8.699, 5.338], [9.073, 0.668, 11.124], [0.953, 1.415, 23.373], [5.324, 4.856, 19.702], [3.548, 3.165, 22.288], [7.881, 6.599, 18.364], [8.796, 6.665, 22.265], [3.816, 3.092, 20.14], [2.431, 4.914, 21.993], [7.74, 6.779, 16.369], [7.676, 4.916, 21.98], [0.038, 1.497, 19.659], [4.919, 3.169, 23.762], [7.361, 10.16, 23.798], [6.213, 1.414, 23.384], [7.019, 1.357, 18.468], [3.549, 6.667, 22.286], [5.273, 4.346, 16.316], [8.794, 10.165, 22.264], [2.105, 3.163, 23.809], [0.543, 4.18, 11.856], [9.124, 6.716, 20.087], [6.427, 10.113, 19.99], [6.213, 4.915, 23.382], [10.163, 3.165, 23.74], [0.957, 4.913, 23.375], [9.215, 10.172, 20.082], [3.804, 10.292, 20.096], [9.228, 4.894, 18.156], [4.958, 1.421, 21.803], [4.958, 8.415, 21.801], [7.362, 6.665, 23.796], [2.104, 6.666, 23.802], [6.394, 6.579, 19.911], [7.677, 8.414, 21.977], [10.205, 1.418, 21.783], [1.114, 6.658, 19.998], [9.421, 1.651, 18.076], [10.206, 8.419, 21.785], [4.21, 8.753, 18.157], [7.347, 10.451, 16.43], [6.215, 8.413, 23.38], [7.959, 3.182, 18.41], [7.361, 3.166, 23.798], [0.957, 8.416, 23.373], [3.806, 6.584, 19.927], [3.546, 10.168, 22.285], [4.917, 10.168, 23.757], [2.661, 10.238, 16.982], [2.102, 10.166, 23.806], [3.157, 1.582, 16.045], [6.646, 4.919, 18.037], [5.39, 1.38, 19.733], [2.116, 2.177, 17.755], [10.164, 6.666, 23.739], [4.917, 6.667, 23.761], [9.109, 3.192, 20.148], [5.41, 8.384, 19.7], [6.864, 8.378, 18.284], [0.045, 8.43, 19.67], [5.096, 8.248, 15.39], [10.498, 4.928, 19.723], [8.794, 3.166, 22.265], [7.97, 10.039, 18.386], [2.43, 1.418, 21.99], [10.206, 4.914, 21.787], [9.407, 8.429, 18.022], [2.432, 8.419, 21.992], [4.956, 4.92, 21.802], [1.21, 10.32, 19.532], [10.161, 10.171, 23.739], [7.677, 1.415, 21.987], [6.706, 2.861, 16.453], [3.332, 8.392, 16.183], [3.418, 8.561, 12.403], [3.131, 6.608, 16.994], [1.672, 8.692, 15.02], [0.932, 10.196, 14.271], [6.502, 7.204, 15.12], [7.262, 10.4, 13.76], [7.545, 8.034, 14.052], [2.639, 3.451, 18.779], [2.758, 9.838, 18.689], [8.529, 9.64, 11.616], [5.675, 2.542, 12.257], [4.965, 0.817, 15.313], [2.484, 6.592, 18.675], [6.437, 3.194, 19.918], [1.167, 3.17, 19.944], [1.766, 8.267, 18.403], [2.641, 5.869, 12.202], [3.818, 3.384, 15.561], [6.079, 1.165, 16.625], [9.737, 10.063, 14.504], [1.764, 1.128, 14.786], [9.652, 7.882, 15.328]]}, "structure_after_r2SCAN": {"cell_angstrom": [10.5, 10.5, 29.0], "elements": "O O O O O Si Si O O O O O O O Si O O Si O O O Si Si Si Si O O Si O O O Si O Si O O O O O O O Si O O O Si O Si O O Si Si O O Si O Si O O Si Si O O O Si O Si O O Si O Si Hf Hf Hf Hf Hf O O O O Hf O O Hf O Hf Hf Hf O O O O Hf O Hf O O O O O O O O O O O O O O O Hf Hf O Hf O Hf O O O Hf O Hf O O O O Hf O Hf O Hf Hf Hf O O O O O O O O O Hf O O O Ge Ge Sr O Ge Ge O O O Ge O O O O O Ge O O Sr", "tags": "1110111100111110000111101000101100000110110110000100000100101100011000012121212121222121221112221112222122112112122122121111221111112122122122111111111111111111111111", "positions_angstrom": [[0.8, 5.86, 18.511], [2.462, 7.494, 10.24], [2.245, 4.569, 9.923], [6.349, 4.383, 5.672], [7.081, 8.869, 9.324], [3.326, 7.191, 11.582], [2.091, 4.471, 11.53], [4.89, 6.972, 11.294], [3.03, 7.819, 6.025], [0.044, 4.913, 8.403], [9.977, 0.317, 9.832], [8.33, 3.728, 12.068], [7.616, 1.462, 11.277], [4.911, 6.518, 15.077], [2.707, 10.051, 11.979], [4.617, 9.996, 6.193], [5.6, 1.878, 5.679], [1.66, 4.864, 8.459], [2.139, 3.711, 7.427], [3.86, 2.217, 17.885], [7.568, 7.185, 11.283], [6.921, 3.215, 11.293], [2.465, 8.822, 9.318], [7.954, 4.515, 5.937], [6.268, 6.28, 10.768], [3.749, 8.804, 8.374], [10.024, 2.492, 7.358], [2.183, 3.877, 5.806], [6.666, 3.005, 9.674], [4.959, 3.397, 7.752], [1.276, 10.351, 12.632], [9.752, 3.266, 11.443], [3.728, 3.622, 5.376], [8.817, 10.15, 6.073], [9.662, 0.844, 5.341], [1.021, 2.878, 5.211], [1.15, 9.013, 8.371], [6.282, 4.796, 11.316], [6.332, 6.41, 9.141], [2.187, 6.271, 7.864], [3.259, 5.216, 18.203], [4.164, 2.187, 11.651], [5.723, 0.973, 8.151], [9.577, 8.284, 9.733], [2.534, 10.056, 10.365], [6.803, 7.678, 8.224], [1.872, 5.429, 5.398], [10.202, 9.527, 8.855], [5.679, 7.827, 7.055], [3.83, 0.71, 12.296], [5.149, 3.364, 6.124], [10.038, 2.383, 5.73], [9.385, 9.998, 7.574], [8.171, 4.303, 7.552], [5.798, 0.552, 6.569], [4.251, 2.118, 10.035], [9.48, 3.697, 8.3], [8.848, 3.365, 5.191], [10.04, 1.722, 11.907], [4.233, 8.568, 6.86], [8.162, 8.484, 10.519], [9.444, 3.195, 9.835], [7.244, 10.468, 6.19], [8.555, 5.945, 5.42], [9.135, 7.288, 6.14], [3.004, 3.24, 12.064], [5.408, 2.371, 8.916], [8.223, 7.359, 7.498], [0.26, 7.228, 6.317], [1.817, 6.752, 6.353], [8.934, 8.699, 5.338], [9.03, 0.684, 11.106], [0.048, 2.315, 23.467], [4.428, 5.753, 19.786], [2.642, 4.066, 22.382], [7.013, 7.502, 18.433], [7.891, 7.565, 22.358], [2.906, 3.987, 20.24], [1.526, 5.814, 22.086], [7.006, 7.696, 16.428], [6.771, 5.816, 22.074], [-0.899, 2.395, 19.728], [4.013, 4.069, 23.855], [6.455, 11.06, 23.892], [5.307, 2.314, 23.478], [6.219, 2.239, 18.672], [2.643, 7.567, 22.379], [4.354, 5.234, 16.419], [7.889, 11.065, 22.358], [1.2, 4.063, 23.903], [0.513, 4.197, 11.86], [8.224, 7.61, 20.189], [5.52, 10.968, 20.091], [5.308, 5.815, 23.475], [9.258, 4.065, 23.834], [0.052, 5.813, 23.468], [8.309, 11.092, 20.165], [2.877, 11.217, 20.19], [8.337, 5.796, 18.256], [4.052, 2.322, 21.896], [4.053, 9.316, 21.895], [6.456, 7.565, 23.889], [1.198, 7.566, 23.895], [5.517, 7.462, 20.017], [6.772, 9.315, 22.071], [9.3, 2.319, 21.877], [0.212, 7.538, 20.114], [8.583, 2.663, 18.111], [9.3, 9.319, 21.879], [3.324, 9.654, 18.299], [6.499, 11.373, 16.525], [5.309, 9.313, 23.473], [7.058, 4.075, 18.467], [6.456, 4.066, 23.891], [0.052, 9.316, 23.466], [2.911, 7.473, 20.051], [2.641, 11.068, 22.378], [4.012, 11.068, 23.85], [1.806, 11.092, 17.044], [1.197, 11.066, 23.899], [2.261, 2.419, 16.076], [5.731, 5.857, 18.09], [4.528, 2.263, 19.815], [1.262, 3.049, 17.807], [9.259, 7.566, 23.833], [4.012, 7.567, 23.855], [8.199, 4.087, 20.246], [4.524, 9.244, 19.813], [5.926, 9.241, 18.339], [-0.845, 9.328, 19.767], [4.402, 9.14, 15.565], [9.596, 5.813, 19.816], [7.889, 4.066, 22.359], [7.043, 10.884, 18.463], [1.524, 2.318, 22.084], [9.3, 5.814, 21.881], [8.498, 9.315, 18.161], [1.527, 9.319, 22.085], [4.05, 5.82, 21.896], [0.294, 11.226, 19.574], [9.256, 11.071, 23.832], [6.771, 2.315, 22.08], [5.794, 3.736, 16.578], [2.622, 9.233, 16.323], [3.221, 8.569, 12.472], [2.374, 7.472, 17.161], [1.014, 9.366, 15.119], [0.442, 10.777, 14.124], [5.743, 8.055, 15.196], [6.814, 11.054, 13.523], [6.778, 8.731, 14.011], [1.74, 4.32, 18.856], [1.856, 10.738, 18.766], [8.462, 9.686, 11.594], [5.649, 2.563, 12.242], [4.039, 1.671, 15.362], [1.6, 7.475, 18.792], [5.531, 4.111, 19.992], [0.265, 4.048, 20.013], [0.888, 9.145, 18.54], [2.611, 5.862, 12.209], [2.917, 4.25, 15.657], [5.185, 2.032, 16.62], [9.229, 10.595, 14.191], [1.063, 1.804, 14.675], [8.974, 8.439, 15.1]]}, "run_times": ["melt and quench of 2 cells with the learned potential PET-MAD, 64 runs (166 atoms): 2,012 to 7,295 s each on 4 vCPUs (AMD EPYC, Intel Xeon).", "r²SCAN relaxation, 128 runs (166 atoms): 103 to 1,021 s each on 16 vCPUs (AMD EPYC, Intel Xeon).", "HSE06 single point, 4 runs (166 atoms): 735 to 802 s each on 16 vCPUs (AMD EPYC, Intel Xeon)."]}